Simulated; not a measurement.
{"formula": "MoGeAs", "space_group": "C2/m", "property": "optical response and colour of a metal", "method": {"name": "r²SCAN", "program": "dft", "known_error": "In our tests on 21 metals, its reflectance near 633 nm missed the measured one by 4 percentage points in the median, but by 19 to 28 in copper, TiN and AuAl₂, and in an earlier test by 38 in VN."}, "notes": ["The spectrum is that of independent particles, without local fields or spin–orbit coupling. The free electrons' damping isn't calculated, but taken as 0.1 eV. The transitions between bands are smeared by 0.1 eV, and their lifetimes, which would smooth peaks and dips, are left out.", "A reflectance is a flat surface's at normal incidence, and the colour is that of its mirror reflection in daylight. They and ε are means over polarisations. The film is free-standing and has that mean ε, and the sunlight is AM1.5G. The sphere is far smaller than the wavelength, and a value for a range is a mean over photon energy. The dip is the lowest clear local minimum from 390 to 750 nm, and its place is only rough."], "caution": "Some of these results are doubtful; see the notes after them.", "values": {"unscreened_plasma_energy_of_free_electrons_eV": null, "polarisation_of_plasmon_and_onset": "none, as they are those of the mean ε", "lowest_plasmon_eV": null, "interband_onset_eV": null, "reflectance_percent": {"450 nm": 50, "550 nm": 48, "633 nm": 46, "650 nm": 45}, "permittivity_at_633_nm": {"ε1": 19, "ε2": 15}, "dip_in_reflectance": {"wavelength_nm": 690, "reflectance_percent": 45}, "interband_ε2": {"0.5 eV": 22, "0.75 eV": 18, "1 eV": 15, "1.25 eV": 18, "1.5 eV": 17, "2 eV": 15, "3 eV": 22, "5 eV": 17}, "colour_CIELAB": {"L*": 74, "a*": 0, "b*": -2, "C*": 2}, "sunlight_absorbed_by_an_opaque_piece_percent": 52, "daylight_through_a_10_nm_film_percent": 22, "width_of_hyperbolic_range_eV": 0.0, "absorption_of_a_small_sphere_in_water_um2_per_um3": {"400 to 700 nm": 5.8, "700 to 1350 nm": 3.0}, "mean_interband_ε2_from_800_to_2500_nm": 18}, "structure": {"cell": {"a": 9.211, "b": 3.284, "c": 7.697, "beta": 119.68}, "sites": [["Mo", "4i", 0.1542, 0, 0.2022], ["Ge", "4i", 0.3938, 0, 0.0985], ["As", "4i", 0.1451, 0, 0.5366]], "relaxed_in": "r²SCAN", "starting_structure": "a calculated one from the Materials Project"}, "ground_state": {"method": "r²SCAN", "program": "dft", "energy_above_hull_meV_per_atom": 55, "magnetic_order": "none"}, "notes_on_the_results": {"notes": ["In this method it is a semimetal, whose few free carriers depend on how the Fermi level is smeared. Their plasma energy comes out about 1.2 eV (1.4 at 16° from a, 1.1 along b and 0.9 at 13° from c), which is too rough to count as a value, and the plasmon gets none either.", "Up to 8 eV, the mean ε₂ of the transitions between bands has local peaks of 21 at 0.6 eV, 19 at 1.4 eV and 26 at 3.4 eV. It is already over 1 at 0.3 eV, the lowest energy that is looked at, so no onset is given.", "At 633 nm, depending on the polarisation, the reflectance runs from 40 to 50%, a contrast of 10 points.", "The absorption of a small sphere of it in water has no strong, clear peak between 0.5 and 5 eV, but rises to 32 μm² per μm³ by 5 eV. The sphere's plasmon needs ε₁ near −3.5 and a small ε₂.", "From 4.38 eV to 4.65 eV, ε₁ is negative for one polarisation and positive for another, and that is the widest of several such stretches. But to count as hyperbolic it has to be larger in size than ε₂ in both, and no such range is 0.05 eV wide. Within that stretch it comes nearest at 4.54 eV, where ε is −2.0 + 22i along b and 2.4 + 24i at 16° from a."]}, "run_times": {"this_property": ["r²SCAN single point with independent-particle optics (6 atoms, 640 k-points, 320-point k-mesh for the optics, 85 bands, k·p interpolation between the k-points): 65 s on 4 vCPUs (AMD EPYC)."]}}